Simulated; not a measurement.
{"formula": "Cs2SnI6", "space_group": "Fm-3m", "property": "the optical frequencies, with the atoms that move in each", "method": {"name": "lattice dynamics at Γ, starting from the crystal as relaxed in vdW-DF3-opt2", "program": "VASP 6.6.1", "run_in": "vdW-DF3-opt2", "as_run": ["VASP calculated the vibrations at Γ from displacements in vdW-DF3-opt2, for the relaxed crystal."], "in_general": "The harmonic frequencies at the zone centre of the primitive cell are calculated in the ground state's own method and magnetic order, for a metal or an insulator. They leave out the longitudinal shift, anharmonicity and the rest of the zone, so they can't show that a crystal is stable. Against 15 or more crystals' measurements, r²SCAN's and HSE06's highest frequency was typically 2 or 3% off, more if soft. Our DFT code gives the force constants, or VASP the forces on displaced atoms, from which our own scripts take them. The scripts impose the crystal's symmetry and the acoustic sum rule, and find the modes."}, "notes": ["VASP calculated the vibrations at Γ from displacements in vdW-DF3-opt2, for the relaxed crystal."], "caution": "Some of these results are doubtful; see the notes after them.", "values": {"lowest_optical_vibration_at_Γ_in_cm⁻¹": 6, "highest_vibration_at_Γ_without_the_longitudinal_shift_in_cm⁻¹": 154}, "structure": {"cell": {"a": 11.555}, "sites": [["Cs", "8c", 0.25, 0.25, 0.25], ["Sn", "4a", 0, 0, 0], ["I", "24e", 0.2504, 0, 0]], "relaxed_in": "vdW-DF3-opt2", "starting_structure": "a measured one from the Crystallography Open Database"}, "notes_on_the_results": {"notes": ["Optical vibrations at Γ in cm⁻¹, each with the element that has the largest share of its kinetic energy: 6 (×3, 100% I), 38 (×3, 91% Cs), 45 (×3, 73% Cs), 49 (×3, 100% I), 72 (×3, 91% I), 77 (×3, 84% I), 89 (×2, 100% I), 117 (100% I), 154 (×3, 70% Sn).", "The lowest frequency is too near zero to tell whether the crystal would distort, since for such a vibration a real one under 20 cm⁻¹ can't be told from an imaginary one.", "Each element's frequency in cm⁻¹, if one of its atoms moved in every primitive cell, all in step, with the other atoms held, as a root mean square over sites and directions: Cs 42, Sn 132 and I 70. The root mean square of all the frequencies at Γ, with the three acoustic ones as zero, is 75 cm⁻¹."], "on_the_method": {"caveats": ["The lowest frequency is too near zero to tell whether the crystal would distort, since for such a vibration a real one under 20 cm⁻¹ can't be told from an imaginary one."]}}, "run_times": {"this_calculation": ["VASP, vdW-DF3-opt2 forces in one displaced cell for Γ phonons, 5 runs (9 atoms, 6×6×6 k-mesh): 2.5 to 5.7 min each on 16 vCPUs, summing to 19 min."]}}